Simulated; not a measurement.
{"formula": "Ca3ZrSi2O9", "space_group": "P2_1/c", "property": "the electronic and static permittivities, Born charges and optical vibrations at Γ", "method": {"name": "the dielectric response, starting from the crystal as relaxed in BLYP", "program": "our DFT code", "run_in": "BLYP", "as_run": ["Our DFT code calculated the response to a field and the vibrations at Γ by perturbation theory in BLYP, for the relaxed crystal."], "by_quantity": ["birefringence: BLYP, of the electrons alone, at long wavelengths; in size", "refractive index: BLYP, of the electrons alone, at long wavelengths"], "in_general": "Perturbation theory gives the electronic permittivity and, except in most magnets, the Born charges. Where it can't take the ground state's functional, another stands in. Harmonic vibrations give the ions' part. Against measurements, r²SCAN's electronic permittivity was typically 5% off (HSE06's 2%), at worst 31% high or 66% low, and the top frequency 3%. Across 120 crystals, r²SCAN's static permittivity was typically 4% off below 20, and 21% above. Our DFT code gives the electrons' response and force constants. A repeat uses VASP. Our own scripts take slopes where runs give only forces or Berry phases, impose symmetry and sum rules, find the modes, and apply Gonze and Lee's formulas."}, "notes": ["Our DFT code calculated the response to a field and the vibrations at Γ by perturbation theory in BLYP, for the relaxed crystal."], "values": {"electronic_permittivity": 3.23, "static_permittivity": 13.2, "refractive_index": 1.797, "birefringence": 0.034, "lowest_optical_vibration_at_Γ_in_cm⁻¹": 77, "highest_vibration_at_Γ_without_the_longitudinal_shift_in_cm⁻¹": 990, "highest_vibration_at_Γ_with_the_longitudinal_shift_in_cm⁻¹": 1036}, "structure": {"cell": {"a": 7.467, "b": 10.43, "c": 10.576, "beta": 91.06}, "sites": [["Ca", "4e", 0.1188, 0.1772, 0.0904], ["Ca", "4e", 0.3653, 0.0751, 0.3845], ["Ca", "4e", 0.3725, 0.6967, 0.4011], ["Zr", "4e", 0.1239, 0.5618, 0.1162], ["Si", "4e", 0.1659, 0.6248, 0.6803], ["Si", "4e", 0.403, 0.135, 0.8119], ["O", "4e", 0.083, 0.0018, 0.2496], ["O", "4e", 0.0956, 0.1091, 0.5092], ["O", "4e", 0.1081, 0.7359, 0.2412], ["O", "4e", 0.1395, 0.6239, 0.5286], ["O", "4e", 0.308, 0.4977, 0.2629], ["O", "4e", 0.3421, 0.607, 0.0165], ["O", "4e", 0.3574, 0.236, 0.2288], ["O", "4e", 0.3796, 0.165, 0.9612], ["O", "4e", 0.3819, 0.6058, 0.7233]], "relaxed_in": "BLYP", "starting_structure": "a measured one from the Crystallography Open Database"}, "notes_on_the_results": {"notes": ["Electronic permittivity ε∞, with the ions held: 3.16 along b, and from 3.24 to 3.29 in the plane of a and c, with a mean of 3.23. Well below the gap and above the vibrations, the mean gives a refractive index of 1.797, and the birefringence is 0.034.", "Born charges in e, as means over directions, with their range over an element's sites: Ca +2.38 to +2.51, Zr +4.74, Si +3.15, O −2.23 to −1.87.", "Static permittivity, with the ions free and the cell held: 12.6 along b, and from 11.7 to 15.3 in the plane of a and c, with a mean of 13.2. Of the 10.0 that the ions add to the mean, 1.59 comes from the vibration at 88 cm⁻¹ (kinetic energy 49% O, 34% Ca and 11% Si). The polar vibrations' mean frequency, weighted by what each adds and taken over inverse squares, is 157 cm⁻¹.", "Optical vibrations at Γ, without the longitudinal shift, run from 77 to 990 cm⁻¹, and number 177. The lowest one's kinetic energy is 47% O, 39% Ca and 12% Si, and the highest one's 58% O and 42% Si. With the field that a long polar wave brings, the highest frequency in any direction is 1036 cm⁻¹."]}, "run_times": {"this_calculation": ["Our DFT code, BLYP DFPT Γ-point phonons, permittivity and Born charges with their ground state (60 atoms, 12 k-points, further k-points of its own for the field's response): 4.5 min on 16 vCPUs (AMD EPYC)."]}}